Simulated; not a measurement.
{"formula": "ZnIn2SnO6", "space_group": "R3", "property": "Seebeck coefficient against doping and temperature", "of": {"carriers": "holes"}, "method": {"name": "Boltzmann equation at a constant relaxation time, on HSE06's bands with spin–orbit coupling, as our own script fitted them to its levels and r²SCAN's", "program": "The DFT code and BoltzTraP2 26.3.1", "known_error": "In our only tests with gaps over 1 eV in r²SCAN, on three oxides and TiCoSb, whose gaps reach 2.2 eV, it fell short of all 14 measured coefficients, typically by a third."}, "notes": ["BoltzTraP2 interpolated the bands from 215 k-points that symmetry leaves distinct, and misses further points near the edges by about 2 meV.", "Each mass is that of one parabolic band with as many holes and the same conductivity or Seebeck coefficient.", "The values without an axis are for grains of all orientations side by side.", "While one sign of carrier conducts, the coefficient depends on how the relaxation time changes with energy, and not on its length. The second set of values has scattering in proportion to the density of states, which in doped crystals missed measurements by more, nearly always falling short, and sometimes had the wrong sign.", "Doping only moves the Fermi level in the static crystal's bands, which is crude at 10²¹ per cm³. Phonon drag and polarons are left out, and whether the crystal can be so doped or so heated isn't calculated.", "The remaining notes are on the crystal's structure and ground state.", "The gap of an oxide of Zn, Cd, In or tetravalent Sn in r²SCAN is often half the real one."], "caution": "Some of these results are doubtful; see the notes after them.", "values": {"net_doping_per_cm3": [1e+18, 1e+19, 1e+20, 1e+21], "seebeck_coefficient_microvolt_per_K": {"300 K": [810, 612, 414, 219], "600 K": [870, 672, 474, 276], "900 K": [904, 706, 508, 310]}, "seebeck_coefficient_with_scattering_by_density_of_states_microvolt_per_K": {"300 K": [754, 556, 359, 173], "600 K": [848, 650, 452, 257], "900 K": [896, 698, 500, 304]}, "seebeck_coefficient_by_axis_microvolt_per_K": {"a": {"300 K": [811, 613, 415, 220], "600 K": [870, 671, 473, 275], "900 K": [902, 703, 505, 307]}, "c": {"300 K": [808, 610, 412, 216], "600 K": [873, 674, 476, 279], "900 K": [911, 713, 515, 317]}}, "conductivity_over_relaxation_time_1e18_per_ohm_m_s": {"300 K": [0.0072, 0.072, 0.71, 6.8], "600 K": [0.0051, 0.051, 0.51, 4.9], "900 K": [0.004, 0.04, 0.4, 3.9]}, "conductivity_over_relaxation_time_by_axis_1e18_per_ohm_m_s": {"a": {"300 K": [0.0077, 0.077, 0.76, 7.3], "600 K": [0.0054, 0.054, 0.54, 5.3], "900 K": [0.0043, 0.043, 0.43, 4.2]}, "c": {"300 K": [0.0061, 0.061, 0.61, 5.8], "600 K": [0.0043, 0.043, 0.43, 4.2], "900 K": [0.0035, 0.035, 0.35, 3.4]}}, "fermi_level_below_the_valence_band_top_eV": {"300 K": [-0.18, -0.12, -0.06, 0.0], "600 K": [-0.42, -0.3, -0.18, -0.06], "900 K": [-0.68, -0.5, -0.32, -0.14]}, "conductivity_mass_in_electron_masses": {"300 K": [3.9, 3.9, 4.0, 4.1], "600 K": [5.5, 5.6, 5.6, 5.8], "900 K": [7.0, 7.0, 7.0, 7.2]}, "seebeck_mass_in_electron_masses": {"300 K": [12, 12, 12, 11], "600 K": [9.3, 9.3, 9.2, 9.0], "900 K": [8.0, 8.0, 8.0, 7.9]}, "highest_power_factor_over_relaxation_time_1e10_W_per_m_K2_s": {"300 K": 33, "600 K": 37, "900 K": 38}, "doping_at_that_power_factor_per_cm3": {"300 K": 1e+21, "600 K": 1e+21, "900 K": 1e+21}, "seebeck_coefficient_at_that_power_factor_microvolt_per_K": {"300 K": 219, "600 K": 276, "900 K": 310}, "gap_of_these_bands_eV": 2.98}, "structure": {"cell": {"a": 5.398, "c": 14.326}, "sites": [["Zn", "3a", 0, 0, 0], ["In", "3a", 0, 0, 0.2199], ["In", "3a", 0, 0, 0.7235], ["Sn", "3a", 0, 0, 0.5121], ["O", "9b", 0.012, 0.7118, 0.6112], ["O", "9b", 0.0198, 0.3137, 0.1135]], "relaxed_in": "r²SCAN", "starting_structure": "a calculated one from the Alexandria database"}, "ground_state": {"method": "r²SCAN", "program": "dft", "energy_above_hull_meV_per_atom": 40, "magnetic_order": "none"}, "notes_on_the_results": {"notes": ["The bands are r²SCAN's, corrected by a fit to HSE06's own levels at 54 k-points. Near the edges the fit misses a point that is left out of it by about 4 meV, on average.", "The bands have a gap of 2.98 eV, against a gap of 1.89 eV in r²SCAN with spin–orbit coupling.", "Within 0.3 eV of their top, the valence bands have maxima at a point near k = (0, 0, 0.71) (2 valleys), at the zone-boundary point k = (0, 0.5, 1) (3 valleys, 0.04 eV lower), at Γ (one valley, in one spin–orbit branch, 0.04 eV lower), at the zone-boundary point k = (0, 0, 1.5) (one valley, 0.08 eV lower) and further off at other points. Here k is in the reciprocal axes of the conventional cell. Valleys with a barrier of under 15 meV between them count as one. Where the coupling parts the spins, a valley that is named for a point may lie beside it.", "The highest power factor is sought among the dopings of 10¹⁷ to 10²¹ per cm³ that give the coefficient the carriers' own sign, and leave the Fermi level within 0.5 eV of the gap. At 300, 600 and 900 K it is still rising at one of those limits."]}, "run_times": {"this_property": ["r²SCAN+SOC single point with band energies, 5 runs (10 atoms, 98 k-points): from 8 s (bands at 6 k-points) to 22 s (bands at 125 k-points) on 16 vCPUs (AMD EPYC), summing to 72 s.", "Gaussian-process model of a hybrid's correction to the bands, 3 runs: 2 to 3 s each on 4 vCPUs (AMD EPYC), summing to 7 s.", "HSE06+SOC single point with band energies, 2 runs (10 atoms, 3×3×3 k-mesh, light settings): 83 s (bands at 20 k-points) and 2.3 min (bands at 28 k-points) on 16 vCPUs (AMD EPYC).", "BoltzTraP2, band interpolation and Boltzmann transport (10 atoms, 20 bands, 215 irreducible k-points): 14 s on 4 vCPUs (AMD EPYC).", "BoltzTraP2, band interpolation and search for valleys (10 atoms, 20 bands, 215 irreducible k-points): 5 s on 4 vCPUs (AMD EPYC).", "Together these used 80 vCPU-minutes."]}}